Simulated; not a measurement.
{"formula": "MnTa4C2S4", "space_group": "P2/m", "property": "relaxed structure and formation energy", "method": {"name": "r²SCAN", "program": "dft", "known_error": "On magnetic metals in our tests, it missed measured formation enthalpies by 0.08 eV per atom and volumes by 2% on average. Its competing phases and elements may have used any of our builds. Put on one zero, their energies agreed within 0.13 meV per atom in nine of ten, but about one magnetic run in fifty ended in another state."}, "notes": ["A learned potential took the relaxation's first steps, and DFT finished it. No distortion of lower symmetry was looked for, except any that an order of spins or orbitals brings, so the crystal may be unstable against one.", "The values with spin–orbit coupling rest on a further run, with no atom moved and the spins started along c. All the others leave it out.", "The hull is built from a list of measured and predicted phases of these elements, in the same method. Most of those were relaxed by a learned potential and then loosely by DFT, which in a few left the potential's cell as it was.", "In our tests the cohesive energies of 22 transition metals missed by 0.4 eV per atom on average, and a compound carries its elements' errors in proportion.", "The states at the Fermi level are averaged over about 0.1 eV.", "A label such as Ta1 counts that element's sites, in the structure's order.", "Our list of phases has no other structure of this formula, so none was compared.", "r²SCAN can give a metal moments that are too large, or that the real one lacks, and can choose the wrong order."], "structure": {"cell": {"a": 5.766, "b": 3.34, "c": 8.961, "beta": 101.84}, "sites": [["Mn", "1a", 0, 0, 0], ["Ta", "2m", 0.1201, 0, 0.3739], ["Ta", "2n", 0.3678, 0.5, 0.6267], ["C", "1f", 0, 0.5, 0.5], ["C", "1g", 0.5, 0, 0.5], ["S", "2m", 0.2714, 0, 0.8158], ["S", "2n", 0.2342, 0.5, 0.1833]], "relaxed_in": "r²SCAN", "before_relaxation": {"source": "a calculated one, made by putting other elements into a structure from the Materials Project or the Crystallography Open Database and relaxing it with the learned potential PET-OMat", "space_group": "P2/m", "cell": {"a": 5.751, "b": 3.329, "c": 9.008, "beta": 101.54}, "sites": [["Mn", "1a", 0, 0, 0], ["Ta", "2m", 0.122, 0, 0.3719], ["Ta", "2n", 0.3695, 0.5, 0.629], ["C", "1f", 0, 0.5, 0.5], ["C", "1g", 0.5, 0, 0.5], ["S", "2m", 0.2699, 0, 0.8175], ["S", "2n", 0.2348, 0.5, 0.1795]]}}, "values": {"formation_energy_eV_per_atom": -1.025, "energy_above_hull_meV_per_atom": 23, "cohesive_energy_eV_per_atom": 6.67, "band_gap_eV": 0.0, "states_at_fermi_level_per_eV_per_atom": 0.26, "unenhanced_sommerfeld_coefficient_mJ_per_K2_per_mol_of_atoms": 0.61, "density_g_per_cm3": 9.15, "volume_Å3_per_atom": 15.36, "magnetic_order": "antiferromagnetic", "kind_of_order_is_decided_in_this_method": true, "net_moment_μB_per_formula_unit": 0.0, "formation_energy_with_spin_orbit_eV_per_atom": -1.019, "band_gap_with_spin_orbit_eV": 0.0, "states_at_fermi_level_with_spin_orbit_per_eV_per_atom": 0.26, "dimensions_of_bonding": 3, "is_polar": false, "nearest_neighbours_Å": {"Ta–C": 2.19, "Mn–S": 2.5}, "neighbours": {"Mn": "6 S (2 at 2.50 and 4 at 2.53 Å) [MnS₆ octahedron, angles 83 to 97°]", "Ta1 and Ta2": "3 C at 2.19 to 2.25 Å, 3 S at 2.52 to 2.57 Å and 3 Ta at 2.88 to 2.98 Å [TaC₃S₃ octahedron, angles 81 to 98°]", "C1": "6 Ta (2 at 2.19 and 4 at 2.21 Å)", "C2": "6 Ta (4 at 2.24 and 2 at 2.25 Å)", "S1": "1 Mn at 2.50 Å and 3 Ta (2 at 2.52 and 1 at 2.53 Å)", "S2": "2 Mn at 2.53 Å and 3 Ta (1 at 2.56 and 2 at 2.57 Å)"}, "shortest_distances_of_other_pairs_Å": {"Mn–Ta": 3.28, "Mn–Mn": 3.34}, "lowest_mixture_of_other_formulas": [{"formula": "MnTa6C3S6", "space_group": "C2/m", "share_of_atoms": 0.485, "formation_energy_eV_per_atom": -1.059, "structure_is_from": "the Materials Project"}, {"formula": "MnTa3S6", "space_group": "P6_322", "share_of_atoms": 0.242, "formation_energy_eV_per_atom": -1.276, "structure_is_from": "the Materials Project"}, {"formula": "Ta6C5", "space_group": "P3_112", "share_of_atoms": 0.2, "formation_energy_eV_per_atom": -0.718, "structure_is_by_analogy": true}, {"formula": "MnS", "space_group": "F-43m", "share_of_atoms": 0.073, "formation_energy_eV_per_atom": -1.12, "structure_is_from": "the Materials Project"}], "energy_above_that_mixture_meV_per_atom": 23}, "notes_on_the_results": {"notes": ["Through its 6 S, Mn shares faces with 2 Ta, edges with 2 Mn, and corners with 12 Ta. Through its 3 C and 3 S, Ta1 shares a face with 1 Mn, edges with 9 Ta, and corners with 2 Mn and 3 Ta (Ta–C–Ta 180°). Through its 3 C and 3 S, Ta2 shares edges with 9 Ta, and corners with 4 Mn and 3 Ta (Ta–C–Ta 180°).", "The formation energy is relative to antiferromagnetic δ-Mn (lower in r²SCAN than its usual form), bcc Ta, graphite and orthorhombic S₈.", "The MnS in the mixture lies 45 meV per atom below its usual form, which is in space group Fm-3m (COD 9008675)."]}, "run_times": {"relaxation_and_ground_state": ["r²SCAN single point (11 atoms, 60 k-points, spin-polarised): 15 s on 4 vCPUs (AMD EPYC).", "r²SCAN single point, 15 runs (spin-polarised): from 9 s (11 atoms, 280 k-points, light settings) to 40 s (22 atoms, 270 k-points) on 16 vCPUs (AMD EPYC), summing to 4.5 min.", "r²SCAN relaxation, 4 runs (spin-polarised): from 22 s (11 atoms, 252 k-points, 6 steps) to 62 s (22 atoms, 270 k-points, 4 steps) on 16 vCPUs (AMD EPYC), summing to 2.5 min.", "r²SCAN single point with band energies (22 atoms, 270 k-points, bands at 210 k-points, spin-polarised): 58 s on 16 vCPUs (AMD EPYC).", "r²SCAN single point with density of states (22 atoms, 60 k-points, 480-point k-mesh for the density of states, spin-polarised): 32 s on 16 vCPUs (AMD EPYC).", "r²SCAN+SOC single point with density of states (22 atoms, 60 k-points, 480-point k-mesh for the density of states): 2.0 min on 16 vCPUs (AMD EPYC).", "Together these used 2.8 vCPU-hours."]}}